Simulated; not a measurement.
{"formula": "KCa(CO3)F", "space_group": "P-6m2", "property": "dielectric response", "method": {"name": "r²SCAN perturbation theory, at 0 K", "program": "dft", "known_error": "In our tests against measurements, in r²SCAN, electronic permittivities of main-group and closed-shell compounds were typically 4% too high (65 crystals), and static ones under 20 were 4% off (85, mostly measured at room temperature)."}, "notes": ["The indices and the reflectance, at normal incidence, hold well below the gap and above the vibrations, and the polarisability is by Clausius and Mossotti's relation. A single permittivity is a mean over directions, and the single index and the reflectance follow from the mean electronic permittivity. The principal indices are listed lowest first, and the birefringence is their spread.", "Tensors have x along a and y in the plane of a and b, and a Born tensor is that of the atom at its site's listed position, with a row for each direction of the field.", "The listed frequencies are harmonic, at Γ and transverse, with each degenerate set given once. Stability away from Γ wasn't calculated.", "The static permittivity is for a cell that keeps its shape, so it leaves out any part from a piezoelectric strain.", "The remaining notes are on the crystal's structure and ground state.", "The gap in r²SCAN is typically 20 to 30% too narrow, by our tests."], "structure": {"cell": {"a": 5.079, "c": 4.457}, "sites": [["K", "1a", 0, 0, 0], ["Ca", "1d", "1/3", "2/3", 0.5], ["C", "1f", "2/3", "1/3", 0.5], ["O", "3k", 0.8127, 0.1873, 0.5], ["F", "1c", "1/3", "2/3", 0]], "relaxed_in": "r²SCAN", "starting_structure": "a measured one from the Crystallography Open Database"}, "values": {"static_permittivity": 7.41, "electronic_permittivity": 2.33, "ionic_permittivity": 5.08, "refractive_index": 1.53, "principal_refractive_indices": [1.448, 1.564, 1.564], "birefringence": 0.116, "reflectance_below_the_gap": 0.043, "electronic_polarisability_Å3_per_formula_unit": 7.3, "static_permittivity_tensor": [[8.81, 0, 0], [0, 8.81, 0], [0, 0, 4.6]], "electronic_permittivity_tensor": [[2.45, 0, 0], [0, 2.45, 0], [0, 0, 2.1]], "born_charges_e": [{"site": "K", "mean": 1.2, "tensor": [[1.14, 0, 0], [0, 1.14, 0], [0, 0, 1.32]]}, {"site": "Ca", "mean": 2.36, "tensor": [[2.4, 0, 0], [0, 2.4, 0], [0, 0, 2.3]]}, {"site": "C", "mean": 1.99, "tensor": [[2.89, 0, 0], [0, 2.89, 0], [0, 0, 0.19]]}, {"site": "O", "mean": -1.45, "tensor": [[-2.03, 0.36, 0], [0.36, -1.62, 0], [0, 0, -0.7]]}, {"site": "F", "mean": -1.2, "tensor": [[-0.95, 0, 0], [0, -0.95, 0], [0, 0, -1.7]]}], "infrared_active_frequencies_cm-1": [122, 157, 176, 191, 199, 398, 709, 861, 1474], "permittivity_that_each_adds": [1.67, 0.01, 0.08, 0.47, 2.36, 0.28, 0.02, 0.01, 0.18], "other_optical_frequencies_cm-1": [129, 149, 1095], "highest_polar_longitudinal_frequency_cm-1": 1557}, "ground_state": {"method": "r²SCAN", "program": "dft", "energy_above_hull_meV_per_atom": 0, "magnetic_order": "none"}, "notes_on_the_results": {"notes": ["Of the 5.08 that the ions add to the mean permittivity, 2.36 comes from the vibration at 199 cm⁻¹ (kinetic energy 63% Ca and 30% O), 1.67 from that at 122 cm⁻¹ (54% F and 45% K) and 0.47 from that at 191 cm⁻¹ (48% O, 18% Ca, 14% C and 14% K). The polar vibrations' mean frequency, weighted by what each adds and taken over inverse squares, is 164 cm⁻¹.", "The lowest optical vibration's kinetic energy is 54% F and 45% K, and the highest one's 73% C and 27% O."]}, "run_times": {"this_property": ["r²SCAN DFPT Γ-point phonons, permittivity and Born charges with their ground state (7 atoms, 5×5×5 k-mesh, further k-points of its own for the field's response): 18 s on 4 vCPUs (AMD EPYC)."]}}